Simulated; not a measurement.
{"formula": "Ti2FePtSb2", "space_group": "I-42d", "property": "point defect", "of": {"defect": "As on Sb's site"}, "method": {"name": "r²SCAN supercell at one k-point, searched from several starting structures in PBEsol, corrected for its size, and set against HSE06's band edges", "program": "VASP 6.6.1, with our DFT code for the band edges and the permittivity, and pydefect 0.10.1 for the correction"}, "notes": ["Charges from +2 to −2 were calculated, in a supercell of 60 atoms whose images lie 11.3 Å apart. There, at one mean-value k-point, away from Γ, VASP relaxed 17 defect structures with PBEsol, and then, with r²SCAN, the best at each charge that the defect held. A relaxation stops, often at its first step in the second functional, once it is predicted to gain under 4 meV more in the first or 8 meV in the second, and that gain is counted. One that runs out of steps may have up to 50 meV left. The size correction (after Kumagai and Oba) uses a static permittivity of 32 to 34 by axis.", "An electron that might trap itself beside it wasn't sought. Only the nearest neighbours are listed, so longer bonds may be left out. HSE06 may make the gap of a non-magnetic compound of Fe far too wide, as it does pyrite's by over 1 eV, so levels may lie nearer one edge or both than is given. The edges' error also passes into the formation energies of charged states, and of those with a shallow or localised carrier."], "caution": "The crystal's structure or ground state is in some doubt; see the notes after the results.", "structure": {"cell": {"a": 6.056, "c": 11.966}, "sites": [["Ti", "8d", 0.2374, 0.25, 0.125], ["Fe", "4a", 0, 0, 0], ["Pt", "4b", 0, 0, 0.5], ["Sb", "8d", 0.769, 0.25, 0.125]], "relaxed_in": "r²SCAN", "starting_structure": "a calculated one from the Open Quantum Materials Database"}, "values": {"host_band_gap_eV": 1.59, "stable_charges": [0], "transition_levels": [], "formation_energy_with_fermi_level_at_valence_band_top_eV": {"0": 0.48}, "formation_energy_with_fermi_level_in_mid_gap_eV": 0.48, "growth_for_these_energies": {"favours_the_defect": "most", "chemical_potentials_from_elements_at_0_K_eV": {"As": -1.23, "Sb": -0.63}, "in_equilibrium_with": ["elemental Fe", "solid Ti₃Pt₄Sb₄ from OQMD", "solid TiAs from the Materials Project", "solid TiPt from the Materials Project"]}}, "ground_state": {"method": "r²SCAN", "program": "our DFT code", "energy_above_hull_meV_per_atom": 0, "magnetic_order": "none"}, "notes_on_the_results": {"notes": ["Aligned by the mean electrostatic potential, HSE06's valence-band top lies 0.26 eV below r²SCAN's, and its conduction-band bottom 0.29 eV above r²SCAN's, whose gap is 1.05 eV with the supercell's settings. These values leave out spin–orbit coupling, which narrows the ground state's gap by 0.05 eV. Unless it is said below, a deep level stays put while those edges move, so its depth changes by that edge's shift.", "The defect is neutral at every Fermi level, with no level in the gap.", "At a charge of 0, it has 2 Fe at 2.44 Å, 2 Pt at 2.63 Å and 5 Ti at 2.74 to 2.97 Å, where Sb had 2 Fe at 2.55 Å, 2 Pt at 2.68 Å and 5 Ti at 2.84 to 3.03 Å.", "The remaining notes are on the crystal's structure and ground state.", "Without spin–orbit coupling, a narrow gap in r²SCAN of a compound of Sb, Te, Hg or Tl can be too wide as well as too narrow."], "on_the_method": {"known_error": "This sort of defect wasn't checked systematically, but donors' levels deeper than 0.1 eV were 0.4 eV from measured ones on average, and anion vacancies' 0.6 eV; formation energies were 0.5 eV off for Schottky and Frenkel pairs, nearly all in halides, and a like calculation of neutral oxygen vacancies was 0.8 eV off."}}, "run_times": {"this_property": ["Our DFT code, r²SCAN single point (12 atoms, 75 k-points): 9 s on 4 vCPUs (AMD EPYC).", "Our DFT code, HSE06 single point with band energies (12 atoms, 75 k-points, bands at 4 k-points): 1.8 min on 16 vCPUs (AMD EPYC).", "Our DFT code, r²SCAN single point with band energies (12 atoms, 5×5×5 k-mesh, bands at 4 k-points): 9 s on 4 vCPUs (AMD EPYC).", "Our DFT code, r²SCAN DFPT Γ-point phonons, permittivity and Born charges with their ground state (12 atoms, 5×5×5 k-mesh, further k-points of its own for the field's response): 55 s on 16 vCPUs (AMD EPYC).", "pydefect, finite-size charge corrections, 14 runs: 2 to 3 s each on 4 vCPUs (AMD EPYC), summing to 31 s.", "Its runs, timed or not, include those on the perfect crystal, and any on an element, but not those behind its hull of competing phases."]}}